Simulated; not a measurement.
{"formula": "Ba6MgAl", "space_group": "I4/mmm", "property": "Bader charges", "method": {"name": "r²SCAN, with Bader's analysis of the density", "program": "our DFT code", "known_error": "In our tests on over 100 crystals, our DFT code's and VASP's mean charges of an element differed by 0.01 e in the median, and by about 0.3 e at most, in perchlorates, where our DFT code's match a calculation with all the electrons."}, "notes": ["Sites are numbered by element in the order of the structure's list, and are given only where an element's atoms differ by 0.05 e or more.", "A Bader charge is not an oxidation state: in a salt it's usually smaller, and in an alloy it also counts how the atoms share the space.", "Our own script averages the atoms' charges, and gives any maximum of the density on a bond between two like atoms of a non-metal or metalloid to those atoms."], "caution": "Some of these results are doubtful; see the notes after them.", "structure": {"cell": {"a": 6.01, "c": 23.424}, "sites": [["Ba", "4e", 0, 0, 0.2497], ["Ba", "8g", 0, 0.5, 0.0896], ["Mg", "2a", 0, 0, 0], ["Al", "2b", 0, 0, 0.5]], "relaxed_in": "r²SCAN", "starting_structure": "a calculated one from the Alexandria database"}, "values": {"mean_charges_e": null}, "ground_state": {"method": "r²SCAN", "program": "our DFT code", "energy_above_hull_meV_per_atom": 24, "magnetic_order": "antiferromagnetic"}, "notes_on_the_results": {"notes": ["A run for this analysis departs from the ground state's: a moment differs by 0.62 μB. So one of the two isn't converged, or they are in different states. For that reason its figures, which follow, don't count as the crystal's values.", "Bader charges, in e, as each element's mean: Ba +0.50, Mg −1.05 and Al −1.83.", "The density has maxima away from the nuclei, whose 0.14 electrons per formula unit belong to no atom.", "Where an element's atoms differ, their charges by site are: Ba1 −0.06 and Ba2 +0.79.", "The atoms' regions have mean volumes, in Å³, of: Ba 52.2, Mg 48.9 and Al 56.9.", "The remaining notes are on the crystal's structure and ground state.", "DFT often gives a metal weak moments that the real one lacks, so this one's may not be real."]}, "run_times": {"this_property": ["Our DFT code, r²SCAN single point with Bader charges (16 atoms, 128 k-points, spin-polarised): 9.3 min on 16 vCPUs (AMD EPYC)."]}}